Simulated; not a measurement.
{"formula": "MgAl2Si6O16", "space_group": "P1", "property": "Seebeck coefficient against doping and temperature", "of": {"carriers": "holes"}, "method": {"name": "Boltzmann equation at a constant relaxation time, on HSE06's bands with spin–orbit coupling, as our own script fitted them to its levels and r²SCAN's", "program": "The DFT code and BoltzTraP2 26.3.1", "known_error": "In our only tests with gaps over 1 eV in r²SCAN, on three oxides and TiCoSb, whose gaps reach 2.2 eV, it fell short of all 14 measured coefficients, typically by a third. Our checks add no k-points between the lines that a note describes, so a value can occasionally be off by several times what they show, above all where many bands cross near an edge, as in a supercell."}, "notes": ["Each mass is that of one parabolic band with as many holes and the same conductivity or Seebeck coefficient.", "While one sign of carrier conducts, the coefficient depends on how the relaxation time changes with energy, and not on its length. The second set of values has scattering in proportion to the density of states, which in doped crystals missed measurements by more, nearly always falling short, and sometimes had the wrong sign.", "Doping only moves the Fermi level in the static crystal's bands, which is crude at 10²¹ per cm³. Phonon drag and polarons are left out, and whether the crystal can be so doped or so heated isn't calculated.", "The remaining notes are on the crystal's structure and ground state.", "The gap in r²SCAN is typically 20 to 30% too narrow, by our tests."], "caution": "Some of these results are doubtful; see the notes after them.", "values": {"net_doping_per_cm3": [1e+18, 1e+19, 1e+20, 1e+21], "seebeck_coefficient_microvolt_per_K": {"300 K": [708, 510, 312, 118], "600 K": [775, 577, 379, 182], "900 K": [815, 617, 419, 222]}, "seebeck_coefficient_with_scattering_by_density_of_states_microvolt_per_K": {"300 K": [673, 475, 276, 79], "600 K": [748, 549, 351, 154], "900 K": [794, 596, 398, 202]}, "seebeck_coefficient_by_axis_microvolt_per_K": {"best conducting": {"300 K": [702, 504, 306, 110], "600 K": [765, 566, 368, 170], "900 K": [798, 600, 401, 202]}, "second": {"300 K": [715, 517, 319, 127], "600 K": [787, 589, 390, 194], "900 K": [830, 632, 433, 237]}, "third": {"300 K": [764, 566, 370, 182], "600 K": [830, 631, 433, 235], "900 K": [892, 694, 496, 302]}}, "conductivity_over_relaxation_time_1e18_per_ohm_m_s": {"300 K": [0.0024, 0.024, 0.23, 1.7], "600 K": [0.0011, 0.011, 0.11, 0.93], "900 K": [0.00075, 0.0075, 0.074, 0.67]}, "conductivity_over_relaxation_time_by_axis_1e18_per_ohm_m_s": {"best conducting": {"300 K": [0.0046, 0.046, 0.44, 3.2], "600 K": [0.002, 0.02, 0.2, 1.6], "900 K": [0.0013, 0.013, 0.13, 1.1]}, "second": {"300 K": [0.0024, 0.024, 0.23, 1.7], "600 K": [0.0012, 0.012, 0.12, 1.0], "900 K": [0.00085, 0.0085, 0.084, 0.78]}, "third": {"300 K": [0.00019, 0.0019, 0.019, 0.17], "600 K": [0.00014, 0.0014, 0.014, 0.13], "900 K": [0.00012, 0.0012, 0.012, 0.12]}}, "fermi_level_below_the_valence_band_top_eV": {"300 K": [-0.17, -0.11, -0.05, 0.02], "600 K": [-0.4, -0.28, -0.16, -0.03], "900 K": [-0.63, -0.46, -0.28, -0.09]}, "conductivity_mass_in_electron_masses": {"300 K": [12, 12, 12, 17], "600 K": [25, 25, 26, 30], "900 K": [38, 38, 38, 42]}, "seebeck_mass_in_electron_masses": {"300 K": [5.3, 5.3, 5.2, 4.4], "600 K": [4.4, 4.4, 4.4, 4.1], "900 K": [4.0, 4.0, 4.0, 3.9]}, "highest_power_factor_over_relaxation_time_1e10_W_per_m_K2_s": {"300 K": 3.1, "600 K": 3.1, "900 K": 3.3}, "doping_at_that_power_factor_per_cm3": {"300 K": 4e+20, "600 K": 8e+20, "900 K": 1e+21}, "seebeck_coefficient_at_that_power_factor_microvolt_per_K": {"300 K": 194, "600 K": 198, "900 K": 222}, "gap_of_these_bands_eV": 6.67}, "structure": {"cell": {"a": 5.103, "b": 8.197, "c": 8.265, "alpha": 88.02, "beta": 89.12, "gamma": 85.61}, "sites": [["Mg", "1a", -0.0093, -0.0064, 0.0057], ["Al", "1a", 0.0727, 0.0368, 0.6625], ["Al", "1a", 0.7637, 0.7348, 0.1913], ["Si", "1a", 0.1948, 0.4015, 0.5255], ["Si", "1a", 0.2683, 0.2539, 0.189], ["Si", "1a", 0.267, 0.8916, 0.3342], ["Si", "1a", 0.5765, 0.8895, 0.831], ["Si", "1a", 0.7009, 0.5427, 0.6767], ["Si", "1a", 0.765, 0.3877, 0.029], ["O", "1a", 0.0564, 0.8386, 0.2008], ["O", "1a", 0.1326, 0.2325, 0.6097], ["O", "1a", 0.1253, 0.9094, 0.5055], ["O", "1a", 0.2293, 0.3823, 0.3297], ["O", "1a", 0.2721, 0.9643, 0.8332], ["O", "1a", 0.343, 0.071, 0.2556], ["O", "1a", 0.4622, 0.464, 0.593], ["O", "1a", 0.4892, 0.3058, 0.0601], ["O", "1a", 0.5293, 0.7732, 0.3385], ["O", "1a", 0.6112, 0.7278, 0.7257], ["O", "1a", 0.6708, 0.8537, 0.0152], ["O", "1a", 0.7875, 0.4357, 0.8398], ["O", "1a", 0.7772, 0.0251, 0.7731], ["O", "1a", 0.8087, 0.5334, 0.1419], ["O", "1a", 0.9533, 0.5393, 0.5555], ["O", "1a", 0.9974, 0.2367, 0.0783]], "relaxed_in": "r²SCAN", "starting_structure": "a calculated one from the Alexandria database"}, "ground_state": {"method": "r²SCAN", "program": "dft", "energy_above_hull_meV_per_atom": 57, "magnetic_order": "none"}, "notes_on_the_results": {"notes": ["The holes are so heavy that they may hop rather than move in bands, which the calculation assumes.", "The bands are r²SCAN's, corrected by a fit to HSE06's own levels at 38 k-points. Near the edges the fit misses a point that is left out of it by about 1 meV, on average.", "The bands have a gap of 6.67 eV, against a gap of 5.51 eV in r²SCAN with spin–orbit coupling.", "Within 0.3 eV of their top, the valence bands have maxima at the zone-boundary point k = (0, 0, 0.5) (one valley), at a point near k = (−0.11, 0.25, 0.06) (2 valleys, 0.10 eV lower) and at the zone-boundary point k = (0, 0, 0.5) (one valley, 0.23 eV lower). Here k is in the reciprocal axes of the conventional cell. Valleys with a barrier of under 15 meV between them count as one. Where two bands cross, the interpolation can make the crossing look like a valley.", "The sums count the calculated bands' states within 1.2 eV of the band edges, with BoltzTraP2's limit on the Fermi function's argument (fd._FD_XMAX) set to 60. For the second set, our script finds the mean squared velocity at each energy in bins of 0.005 meV, on up to eight randomly shifted k-meshes.", "BoltzTraP2 interpolated the bands from 740 k-points that symmetry leaves distinct, and misses further points near the edges by about 1 meV. The crystal's lattice planes lie up to 8.3 Å apart, so each k-point near a band edge was put on a line of 16 across the zone, at right angles to those planes. As a check, the sums were repeated with lines of half as many, and with a Fourier series that is smoother from one line to the next, each time with other random shifts. That changes the given tables of Seebeck coefficients and conductivities by 3% or less, with a coefficient's size taken as at least 86 μV/K and at most 500.", "The values without an axis are for grains of all orientations side by side. In so low a symmetry the axes are the conductivity's principal ones, which are found anew at each doping and temperature. It can conduct under 5% as well along the third as it does at best, so the coefficient there is of little use.", "The highest power factor is sought among the dopings of 10¹⁷ to 10²¹ per cm³ that give the coefficient the carriers' own sign, and leave the Fermi level within 0.5 eV of the gap. At 900 K it is still rising at one of those limits."]}, "run_times": {"this_property": ["r²SCAN+SOC single point with band energies, 4 runs (25 atoms, 32 k-points): from 40 s (bands at 8 k-points) to 2.1 min (bands at 105 k-points) on 16 vCPUs (Intel Xeon), summing to 6.0 min.", "Gaussian-process model of a hybrid's correction to the bands, 3 runs: 1 to 2 s each on 4 vCPUs (AMD EPYC), summing to 5 s.", "HSE06+SOC single point with band energies, 2 runs (25 atoms, 12 k-points, light settings): 6.3 min (bands at 12 k-points) and 9.1 min (bands at 18 k-points) on 16 vCPUs (Intel Xeon).", "r²SCAN+SOC single point with band energies, 5 runs (25 atoms, 32 k-points): from 2.4 min to 4.6 min (both of those: bands at 108 k-points) on 16 vCPUs (Intel Xeon), summing to 16 min.", "BoltzTraP2, band interpolation and Boltzmann transport, 3 runs (25 atoms, 26 bands): from 44 s to 53 s (both of those: 740 irreducible k-points) on 4 vCPUs (AMD EPYC), summing to 2.5 min.", "BoltzTraP2, band interpolation and search for valleys (25 atoms, 26 bands, 207 irreducible k-points): 7 s on 4 vCPUs (AMD EPYC).", "Together these used 10 vCPU-hours."]}}